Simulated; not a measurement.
{"formula": "La2YbNbO6", "space_group": "P2_1/c", "property": "Bader charges", "method": {"name": "r²SCAN, with Bader's analysis of the density", "program": "our DFT code", "known_error": "In our tests on over 100 crystals, our DFT code's and VASP's mean charges of an element differed by 0.01 e in the median, and by about 0.3 e at most, in perchlorates, where our DFT code's match a calculation with all the electrons."}, "notes": ["A Bader charge is not an oxidation state: in a salt it's usually smaller, and in an alloy it also counts how the atoms share the space.", "Our own script averages the atoms' charges, and gives any maximum of the density on a bond between two like atoms of a non-metal or metalloid to those atoms.", "The values leave out spin–orbit coupling.", "The remaining notes are on the crystal's structure and ground state.", "r²SCAN binds trivalent Yb too weakly, by about 0.6 eV for each Yb atom beyond its usual error, and divalent YbCl₂ by 0.4, in our tests against measurement.", "r²SCAN puts ytterbium's filled 4f states too high, so the real gap may be much wider than r²SCAN's.", "With spin–orbit coupling a gap in r²SCAN is usually too narrow, so it needn't be nearer the real one than the gap without.", "r²SCAN can choose the wrong magnetic order, or give one to a crystal that really has none."], "caution": "The crystal's structure or ground state is in some doubt; see the notes after the results.", "structure": {"cell": {"a": 5.808, "b": 5.919, "c": 10.06, "beta": 124.99}, "sites": [["La", "4e", 0.2647, 0.0613, 0.7518], ["Yb", "2a", 0, 0, 0], ["Nb", "2d", 0.5, 0, 0.5], ["O", "4e", 0.1489, 0.0332, 0.2626], ["O", "4e", 0.259, 0.681, 0.0533], ["O", "4e", 0.381, 0.2096, 0.0642]], "relaxed_in": "r²SCAN", "starting_structure": "a calculated one from the Open Quantum Materials Database"}, "values": {"mean_charges_e": {"La": 2.07, "Yb": 1.74, "Nb": 2.41, "O": -1.38}, "mean_basin_volumes_Å3": {"La": 18.6, "Yb": 12.9, "Nb": 10.3, "O": 13.5}}, "ground_state": {"method": "r²SCAN", "program": "our DFT code", "energy_above_hull_meV_per_atom": 68, "magnetic_order": "ferromagnetic", "kind_of_order_is_decided_in_this_method": false}, "notes_on_the_results": {"notes": ["The remaining notes are on the crystal's structure and ground state.", "The magnetic order is undecided, since the lowest states are too close to rank with confidence.", "The gap depends on the order: in r²SCAN and on the same k-points, another state, with opposed spins and no net moment, has a gap that is 0.17 eV wider."]}, "run_times": {"this_property": ["Our DFT code, r²SCAN single point with Bader charges (20 atoms, 160 k-points, spin-polarised): 2.1 min on 16 vCPUs (Intel Xeon)."]}}